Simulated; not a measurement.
{"defect": "a dangling bond on Si, backed by two O and one Si", "passivant": "H", "place": "1.4 Å into the amorphous SiO₂ from interface 1, Si(111) under SiO₂", "stack": "SiO₂ on Si(111)", "series": ["one dangling bond's passivants (at H147, a dangling bond on Si, backed by two O and one Si) in a stack of SiO₂ on Si(111), by the passivant", "H on the dangling bonds in a stack of SiO₂ on Si(111)"], "model": "The clean cell has 273 atoms and is 11.5 × 13.3 Å in the plane. It repeats 18 Å of Si and 12 Å of amorphous SiO₂, with no vacuum. In the plane the Si has r²SCAN's lattice constant (a = 5.444 Å). The film is one small, fully bonded network of about 2.3 g/cm³, which stands in for the glass. The channel's atoms with one, two and three bonds to O number 10, 1 and 0 at interface 1, and 10, 0 and 0 at interface 2. The cell is one of 48 networks that were annealed by switching bonds under a model of springs, with six H atoms on chosen sorts of site. The learned potential PET-MAD relaxed the lowest, and r²SCAN chose among eight for a low energy, a clean gap, a small field in the channel and a usual density. The cell was aged until 47 anneals and pushes with PET-MAD proposed nothing that r²SCAN put 0.01 eV lower. r²SCAN then relaxed its atoms and its period. A real interface has many local structures, and this is only one.", "method": "Plane-wave PAW DFT in our DFT code, with waves that fade out about a cutoff of 510 eV and end at 561, the one k-point (¼, ¼, ¼) and 0.01 eV of Gaussian smearing. The meta-GGA r²SCAN and the screened hybrid HSE06 each relaxed all the atoms, at a fixed lattice. The learned potential PET-MAD, which knows no charge, relaxed 11 starts of the bare defect and 13 with the passivant, and proposed their forms. Rough neutral single points, and then the relaxed states' orbitals, suggested which charges could be stable with the Fermi level between about -1.6 and 2.7 eV on HSE06's scale below. No charge past ±4 was tried, nor past ±2 in a cell that differs from the clean one only by an O atom or an added H. r²SCAN relaxed the likeliest forms, and any that were built by rule, with the charge +1, 0 or −1 when bare and 0 with the passivant. In each charge that the passivated one held, it also relaxed any new form among the lowest two that another learned potential found from those forms and 32 or more distortions. HSE06 relaxed the lowest of them, and further starts. Each charge's lowest state was then solved again with a free spin and a search for lower electronic states. A charge counts only if it stays at the defect, and its periodic images are removed by this study's own solution of Komsa and Pasquarello's model for layered dielectrics. The single points are only of the charges that HSE06 holds. So small a cell can't show a shallow level. A layer's band edges are calculated apart, in the same functional on a k-mesh, and lined up by the potential at its inner atoms. They are the bulk material's, and lack a thin layer's confinement, though a monolayer's are those of the lone sheet. A crystal's have r²SCAN's shift from spin–orbit coupling, which nothing else has, and a glass's lie in the tails of its bands. No energy has vibrations or temperature.", "known_errors": "Against 10 measured activation energies of H₂'s reaction with dangling bonds and of the H's loss, with zero-point terms, HSE06 was 0.35 eV off on average (16% of their size). That missed our marks, but beat predicting no change between like cases. The others' mean misses were: HISS 0.36 eV (17%), r²SCAN 0.39 eV (18%). At the Si and Ge of a channel, its barriers counted from H₂ in the gas were on average 0.33 eV too low (21%), and its energies to free an H atom 0.48 eV too high (18%). Some of the measured barriers count from H₂ dissolved in the oxide, which could move that first error by 0.1 eV (6%) either way. Those are all in Si, SiGe, SiC or SiO₂, and no other material's, passivant's or step's energy was checked. r²SCAN's anharmonic X–H stretches were on average 2.6% from 12 measured ones, some of them on free surfaces. That failed our check, as it did no better between like cases than predicting no change. Against 10 measured levels of dangling bonds at Si and SiC under SiO₂, HSE06 was 0.58 eV off on average (28% of the gap). That failed our check, as it did no better between like cases than predicting no change. On Si its +1/0 levels were on average 0.31 eV too low (28%), and its 0/−1 levels 0.13 eV too high (12%). On SiC those of a C adatom over a second-layer C, which may not be the measured centre, were 2.01 eV too high (62%). Against 46 measured levels of main-group defects in bulk crystals, placed in the middle of such stacks' channels, HSE06 gave a value for 43, and was 0.13 eV off on average (7% of the gap). That missed our marks, but beat predicting no change between like cases. Against 24 measured levels of transition metals placed likewise, HSE06 was 0.18 eV off on average (13% of the gap). That passed our check. Against 9 measured levels in insulators, which are less surely assigned, HSE06 gave a value for 7, and was 0.54 eV off on average (8% of the insulator's calculated gap), mostly too low. That missed our marks, but beat predicting no change between like cases. Against 36 measured valence offsets at insulators, HSE06 was 0.73 eV off on average (36% of their size), mostly too low. That missed our marks, but beat predicting no change between like cases. HSE06's isotropic hyperfine couplings were a median of 22% from 9 measured ones. That missed our marks, but beat predicting no change between like cases. This stack's HSE06 barrier for holes from Si into amorphous SiO₂, as a mean over its interfaces, is 0.90 eV (20%) under the median of 4 laboratories' measurements. This stack's HSE06 barrier for electrons from the valence edge of Si into amorphous SiO₂, as a mean over its interfaces, is 0.34 eV (8%) under the median of 2 laboratories' measurements. A 4×4 k-mesh moved r²SCAN's formation energies of seven defects by up to 0.03 eV (about 1%) in a stack on Si that is 12 Å wide, and a Si vacancy's by 0.18 eV (about 5%) in one of 11 Å. The search for forms had one round unless the method says two, and it can miss a lower one, above all in a glass. After one round, a harder search put some charge over 0.1 eV lower in r²SCAN in 18 of 70 random defects, by 0.55 eV on average (19% of those formation energies) and up to 1.3. After two, a third round did so in 8 of 50 others, by 0.47 eV on average (23% of those formation energies) and up to 1.0. A state with fewer than two unpaired electrons had our DFT code's light search for lower electronic states, and its standard one lowered none of 180 such states. In 139 defects, VASP's r²SCAN levels on the same structures differed by 0.02 eV on average (0.8% of the first layer's HSE06 gap). In 73 cases drawn at random, a wider search from another seed found a passivated form over 0.1 eV lower in r²SCAN for 21, by up to 3.44 eV (74% of its binding energy). In 69 cases, VASP's r²SCAN binding energy on the same structures differed by 0.03 eV on average (0.5%).", "notes": ["The passivated site is the clean stack's own, which was built round this H.", "In each charge the search preferred forms in which the passivant stays as a cap on that atom. One with other bonds can be lower.", "The lone interstitial: In HSE06's charge +1 it brings the new bonds Si67–H274 and Si79–H274. In HSE06's charge −1 it brings the new bond Si93–H274.", "Bare: The defect may have further levels in its own layer's wider gap, since a charge whose orbital lies in the bands of Si can't be kept on it here.", "Bare: At a level outside the gap of Si, one of the two charges would in time give its carrier to those bands. It stays at the defect here, since this thin cell's gap is wider or its own atoms hold it.", "With the passivant: No other charge was run, as no form had an orbital at the defect that could take one in that range. This cell can't show a shallow level.", "With the passivant: The defect may have further levels in its own layer's wider gap, since a charge whose orbital lies in the bands of Si can't be kept on it here."], "conventions": "Edges, levels and orbitals count from each functional's own valence edge of Si, where that layer comes nearest to the bare defect, though a lone interstitial inside that layer counts from the edge at its own place. A built-in field makes that edge vary with depth, which moves any energy that changes the charge. A binding energy is what it takes to remove the passivant, and a reaction energy is negative where passivation gives energy off. An energy at an edge or at mid-gap has the Fermi level there in Si, and each defect in its lowest held charge. Atoms keep their numbers in the clean stack, added ones follow those, and z runs across the layers. Each near atom is at its periodic image nearest the defect, so a bond may cross the cell's edge. An IAO charge is an atom's charge in our DFT code's intrinsic atomic orbitals.", "band_edges_eV": {"HSE06": {"Si": {"valence": 0.0, "conduction": 1.13}, "amorphous SiO₂": {"valence": -3.52, "conduction": 3.96}}, "HISS": {"Si": {"valence": 0.0, "conduction": 1.41}, "amorphous SiO₂": {"valence": -4.01, "conduction": 4.53}}, "TASK": {"Si": {"valence": 0.0, "conduction": 1.0}, "amorphous SiO₂": {"valence": -3.28, "conduction": 5.21}}, "r²SCAN": {"Si": {"valence": 0.0, "conduction": 0.76}, "amorphous SiO₂": {"valence": -2.94, "conduction": 3.42}}, "G₀W₀ from HSE06, in the bulk crystal, on HSE06's scale, with no like correction to the defect's levels": {"known_error": "G₀W₀'s edges aren't shown to be better than the hybrids'. It has no vertex terms or vibrations, its gap of Si is 1.41 eV, or 26% over the 1.12 measured at room temperature, and a start from r²SCAN made seven crystals' gaps 6 to 15% narrower.", "Si": {"valence": -0.55, "conduction": 0.86}}}, "binding_energy_eV": {"against a free H atom": {"with both in charge 0": {"HSE06": 3.81, "HISS": 3.89, "r²SCAN": 3.84}, "at the valence edge": {"HSE06": 3.17, "HISS": 3.09, "r²SCAN": 3.51}, "at mid-gap": {"HSE06": 3.74, "HISS": 3.8, "r²SCAN": 3.84}, "at the conduction edge": {"HSE06": 3.81, "HISS": 3.89, "r²SCAN": 3.84}}, "against interstitial H, as found at one place 9.0 Å into the Si": {"at the valence edge, where HSE06 gives that the charge +1": {"HSE06": 1.76, "r²SCAN": 2.23}, "at mid-gap, where HSE06 gives that the charge +1": {"HSE06": 2.89, "r²SCAN": 2.93}, "at the conduction edge, where HSE06 gives that the charge −1": {"HSE06": 2.89, "r²SCAN": 2.96}}}, "reaction_energy_at_mid-gap_eV": {"exchanging atoms with H₂ molecules": {"HSE06": -1.47, "HISS": -1.53, "r²SCAN": -1.5}}, "effect on the gap of Si": {"bare, it has a deep level in the gap; with the passivant, it is neutral across the gap": ["HSE06", "HISS", "r²SCAN"]}, "lowest_held_charges_as_the_Fermi_level_rises_through_that_gap": {"bare": {"HSE06": ["+1", "0"], "HISS": ["+1", "0"], "TASK": ["+1", "0"], "r²SCAN": ["+1", "0"]}, "passivated": {"HSE06": ["0"], "HISS": ["0"], "r²SCAN": ["0"]}}, "charge_transition_levels_eV": {"bare": {"+1/0": {"HSE06": 0.64, "HISS": 0.8, "TASK": 0.33, "r²SCAN": 0.32}, "0/−1": {"HSE06": 1.63, "HISS": 2.03, "TASK": 1.55}}, "passivated": "No deep level was found."}, "agreement_of_the_functionals": {"spread_of_the_binding_energy_at_mid-gap": "0.10 eV, or 3% of HSE06's binding energy", "all_give_the_reaction_with_the_elements_one_sign": true, "all_give_one_effect_on_the_gap": true}, "bare_at_mid-gap_in_HSE06": [{"charge": "+1", "net_spin_moment_mu_B": 0, "atoms": [{"atom": "Si146", "bonds_angstrom": {"O256": 1.587, "O199": 1.589, "Si135": 2.31}, "bond_angles_degrees": [117.6, 119.4, 122.9], "iao_charge": 1.38, "iao_charge_in_the_clean_stack": 1.18}], "largest_move_of_a_host_atom_angstrom": {"within 5 Å": 0.57, "beyond": 0.14}, "localised_orbitals": [{"eV": 1.36, "spin": "both", "filling": 0.0, "share_on_the_near_atoms": 0.46, "largest_shares": {"Si146": 0.22, "Si135": 0.06, "Si129": 0.04}}], "included_correction_for_periodic_images_eV": 0.1}], "passivated_in_HSE06": [{"charge": "0", "net_spin_moment_mu_B": 0, "atoms": [{"atom": "Si146", "bonds_angstrom": {"H147": 1.482, "O199": 1.646, "O256": 1.661, "Si135": 2.34}, "bond_angles_degrees": [105.0, 105.1, 108.2, 110.1, 113.8, 114.5], "iao_charge": 1.16, "iao_charge_in_the_clean_stack": 1.18}, {"atom": "H147", "bonds_angstrom": {"Si146": 1.482}, "iao_charge": -0.15, "iao_charge_in_the_clean_stack": -0.15}], "distances_across_the_defect_angstrom": {"Si146–H147": 1.48}, "largest_move_of_a_host_atom_angstrom": {"within 5 Å": 1.27, "beyond": 0.02}, "included_correction_for_periodic_images_eV": 0.0, "near_atoms_angstrom": {"Si146": [-0.5, 0.51, -0.18], "H147": [0.5, -0.51, 0.18], "O256": [0.03, 1.91, 0.54], "O199": [-1.98, -0.01, 0.34], "H153": [0.68, 1.03, 2.27], "Si135": [-0.71, 0.67, -2.51], "O152": [0.62, 0.4, 2.98], "Si178": [-2.7, -1.46, 0.54], "Si174": [0.95, 3.27, 0.49], "O220": [-2.08, -2.12, 1.85], "O244": [0.86, -3.28, -0.95], "O217": [-2.5, -2.38, -0.8], "Si126": [-0.69, -1.56, -3.29], "O235": [3.46, 1.19, -0.76], "Si124": [1.22, 1.76, -3.29], "Si134": [1.15, -2.82, -2.52], "O271": [0.92, 3.95, -0.96], "Si129": [-2.75, 1.68, -3.14], "O232": [-2.66, 3.68, -0.71]}}], "hydrogen's_vibrations_in_r²SCAN": {"charge": "0", "stretches_with_only_that_bond's_atoms_moving_per_cm": [{"bond": "Si146–H147", "length_angstrom": 1.484, "with_H": {"harmonic": 2200, "anharmonic_fundamental": 2131}, "with_D": {"harmonic": 1583, "anharmonic_fundamental": 1547}}], "harmonic_modes_of_its_H_with_all_other_atoms_held_per_cm": [759, 837, 2164], "their_zero_point_energy_eV": {"H": 0.233, "D": 0.165}}, "run_times": ["r²SCAN relaxation in our DFT code, 39 runs (272 to 274 atoms): 62 to 778 s each on 16 vCPUs (AMD EPYC, AMD EPYC 9755, Intel Xeon).", "search of the defect's forms with the learned potential PET-MAD, 4 runs (272 to 274 atoms): 259 to 663 s each on 16 vCPUs (AMD EPYC).", "r²SCAN single point with a search for lower states in our DFT code, 8 runs (272 to 274 atoms): 159 to 545 s each on 16 vCPUs (AMD EPYC, Intel Xeon).", "r²SCAN rough single points on the proposed forms in our DFT code, 7 runs (272 to 274 atoms): 23 to 202 s each on 16 vCPUs (AMD EPYC, AMD EPYC 9755, Intel Xeon 6975P-C).", "HSE06 relaxation in our DFT code, 9 runs (272 to 274 atoms): 267 to 1,375 s each on 16 vCPUs (AMD EPYC, Intel Xeon, Intel Xeon 6975P-C).", "HSE06 single point with a search for lower states in our DFT code, 4 runs (272 to 273 atoms): 35 to 64 s each on one H200.", "HISS single point with a search for lower states in our DFT code, 4 runs (272 to 273 atoms): 55 to 113 s each on one H200.", "HISS single point with a search for lower states in our DFT code (272 atoms): 67 s on one H100.", "TASK single point with a search for lower states in our DFT code, 4 runs (272 to 273 atoms): 124 to 572 s each on 16 vCPUs (AMD EPYC).", "relaxations with a learned potential, and not DFT, 7 runs (273 to 274 atoms): 5 to 12 s each on one shared H100.", "HSE06 relaxation in our DFT code (273 atoms): 14 s on one H200.", "HSE06 single point with a search for lower states in our DFT code (273 atoms): 39 s on one H100.", "r²SCAN displacements of hydrogen in our DFT code (273 atoms): 533 s on 16 vCPUs (AMD EPYC).", "HSE06 single point with a search for lower states in our DFT code, 3 runs (274 atoms): 786 to 3,809 s each on 32 vCPUs (AMD EPYC, Intel Xeon)."]}